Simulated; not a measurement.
{"formula": "Co10GeB3", "space_group": "Fm-3m", "property": "electric field gradients and quadrupole couplings", "method": {"name": "r²SCAN", "program": "dft", "known_error": "In our tests on 74 crystals, none a known magnet or with a U, 83 quadrupole couplings lay typically 10% from the measured ones, but small ones can be far off, and in four salts with nearly degenerate d orbitals Fe's Mössbauer splittings were mostly 1.6 to 3 times too large."}, "notes": ["The gradients are for atoms at rest. Vzz is the tensor's principal value of largest size. A coupling is the size of eQVzz/h, for the isotope's tabulated quadrupole moment Q (Stone, IAEA, INDC(NDS)-0833, 2021). A site's number counts its element's sites in the structure's order.", "The gradients are those of the magnetic state, whose order, uneven filling of the orbitals or slight distortion can give a site a gradient or an asymmetry that the structure's symmetry forbids. Where it makes a site's atoms differ, the largest is given. An NQR line leaves out the hyperfine field of that order, which would split it.", "The remaining notes are on the crystal's structure and ground state.", "r²SCAN puts the magnetic metals Cr, Fe and Co too low in energy beside many of their compounds, so one that has been made can seem unstable, most of all where that element is among its competing phases.", "r²SCAN can give a metal moments that are too large, or that the real one lacks, and can choose the wrong order."], "caution": "Some of these results are doubtful; see the notes after them.", "values": {"sites": {"Co1": {"Vzz_1e21_V_per_m2": 0.47, "asymmetry": 0.0, "isotope": "59Co", "quadrupole_coupling_size_MHz": 4.79, "highest_NQR_line_MHz": 1.03}, "Co2": {"Vzz_1e21_V_per_m2": -7.4, "asymmetry": 0.49, "isotope": "59Co", "quadrupole_coupling_size_MHz": 75.1, "highest_NQR_line_MHz": 15.7}, "Ge": {"Vzz_1e21_V_per_m2": 0.0}, "B": {"Vzz_1e21_V_per_m2": 0.21, "asymmetry": 0.0, "Vzz_axis": "along ⟨100⟩", "isotope": "11B", "quadrupole_coupling_size_MHz": 0.21, "highest_NQR_line_MHz": 0.105}}}, "structure": {"cell": {"a": 10.333}, "sites": [["Co", "32f", 0.3803, 0.3803, 0.3803], ["Co", "48h", 0, 0.1675, 0.1675], ["Ge", "8c", 0.25, 0.25, 0.25], ["B", "24e", 0.2796, 0, 0]], "relaxed_in": "r²SCAN", "starting_structure": "a calculated one from the Alexandria database"}, "ground_state": {"method": "r²SCAN", "program": "dft", "energy_above_hull_meV_per_atom": 61, "magnetic_order": "ferromagnetic"}, "notes_on_the_results": {"notes": ["Among the atoms of B, Vzz lies along 3 different directions.", "By Löwdin's projections, B's p orbital along the axis of Vzz holds 0.97 electrons, and the two across it 1.00 each on average. These counts move charge from anions to cations, so they compare only between sites with like neighbours, and to about 0.03 electron. In our tests an imbalance of under 0.2 electron followed the gradient poorly.", "At Co1 and Co2, a coarser mesh of k-points may change the gradient by up to a quarter, or by 0.04 × 10²¹ V/m² where it is small."]}, "run_times": {"this_property": ["r²SCAN single point with electric field gradients, 2 runs (28 atoms, spin-polarised): 39 s (6×6×6 k-mesh) and 47 s (7×7×7 k-mesh) on 16 vCPUs (AMD EPYC).", "r²SCAN single point (28 atoms, 7×7×7 k-mesh, spin-polarised): 64 s on 16 vCPUs (AMD EPYC).", "Together these used 40 vCPU-minutes."]}}